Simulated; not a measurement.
{"formula": "CsPbI3", "space_group": "Pnma", "property": "relaxed structure and ground state", "method": {"name": "MS2", "program": "VASP 6.6.1", "in_general": "The crystal is relaxed with density functional theory in VASP, a plane-wave PAW code, using MS2, a meta-GGA functional, with spin. DFT starts from a learned potential's guess (PET-MAD or PET-OMat) where that lies near the starting structure, and from the starting structure too where the guess goes far. A few collinear magnetic orders are tried wherever a moment survives, and the relaxation keeps the starting symmetry unless such an order lowers it. All this is at 0 K, for perfectly ordered crystals, without zero-point energy, spin–orbit coupling, a Hubbard U or long-range dispersion forces. VASP gives the energies, forces and stresses, and our own optimiser moves the atoms and the cell, with the stress corrected for the finite cutoff. In our tests, runs on one structure settled in states up to 0.17 eV per atom apart, and volumes were up to 8% too small.", "caveats": ["Spin–orbit coupling, which is left out, may narrow this gap. In our tests on 186 insulators with lead, pooled over methods from PBE and r²SCAN to hybrids and G₀W₀, it took 0.3 eV off the gap in the median, and up to 1.4.", "Two forms have this group. This is the black perovskite, and the yellow form is calculated apart."]}, "values": {"volume_Å3_per_atom": 48.25, "density_g_per_cm3": 4.96, "formation_energy_eV_per_atom": -1.044, "band_gap_eV": 1.75, "least_direct_gap_eV": 1.75, "magnetic_order": "none"}, "structure": {"cell": {"a": 9, "b": 12.518, "c": 8.565}, "sites": [["Cs", "4c", 0.0709, 0.25, 0.4756], ["Pb", "4a", 0, 0, 0], ["I", "4c", 0.4952, 0.25, 0.5691], ["I", "8d", 0.2011, 0.5351, 0.6967]], "relaxed_in": "MS2", "starting_structure": "a measured one from the Crystallography Open Database", "before_relaxation": {"space_group": "Pnma", "cell": {"a": 8.864, "b": 12.484, "c": 8.578}, "sites": [["Cs", "4c", 0.0616, 0.25, 0.4799], ["Pb", "4a", 0, 0, 0], ["I", "4c", 0.497, 0.25, 0.5646], ["I", "8d", 0.1987, 0.5327, 0.6955]]}}, "measured": ["Measured at 295 K: a = 8.864 Å, b = 12.484 Å and c = 8.578 Å (Straus et al., Journal of the American Chemical Society, 2019; COD 4127359). The relaxed volume is 1.7% larger. In the measured cell, the relaxed fractional coordinates put every atom within 0.09 Å of its measured place."], "notes_on_the_results": {"notes": ["Relaxed CsPbI₃: space group Pnma, 20 atoms in the primitive cell, 48.25 Å³ per atom, 4.96 g/cm³", "Neighbours: Cs has 9 I (8 at 3.90 to 4.21 and 1 at 4.72 Å) [1 more I at 5.24 Å]. Pb has 6 I (2 at 3.19 and 4 at 3.20 Å) [PbI₆ octahedron]. I1 has 2 Pb at 3.19 Å (159° apart) and 3 Cs (1 at 3.90, 1 at 3.96 and 1 at 4.72 Å). I2 has 2 Pb at 3.20 Å (152° apart) and 3 Cs (1 at 3.93, 1 at 4.14 and 1 at 4.21 Å).", "DFT ends in this structure both from the starting structure and from a learned potential's guess.", "Formation energy: −1.044 eV per atom, from bcc Cs (space group Im-3m), fcc Pb (space group Fm-3m) and solid I₂ (space group Cmce).", "Magnetism: no moments survive from a start with parallel spins.", "Band gap (MS2): 1.75 eV, direct, at Γ. Spin–orbit coupling, which is left out, may narrow this gap. In our tests on 186 insulators with lead, pooled over methods from PBE and r²SCAN to hybrids and G₀W₀, it took 0.3 eV off the gap in the median, and up to 1.4."]}, "run_times": {"this_calculation": ["VASP, MS2 single point, 2 runs (20 atoms, 8 k-points, spin-polarised, light settings): 15 to 16 min each on 4 vCPUs (Intel Xeon).", "The learned potential PET-OMat, finite-difference Hessian to precondition DFT's relaxation, 3 runs (20 atoms): 8 to 12 s each on 4 vCPUs, summing to 28 s.", "VASP, MS2 relaxation, 3 runs (20 atoms): from 5.8 min (4 k-points, 3 steps) to 61 min (24 k-points, 3 steps) on 16 vCPUs (AMD EPYC), summing to 77 min.", "VASP, MS2 single point with band energies (20 atoms, 18 k-points, bands at 51 k-points): 25 min on 16 vCPUs (AMD EPYC).", "Together these used 29 vCPU-hours."]}}